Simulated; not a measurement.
{"formula": "La3Zn2Ge4", "space_group": "C2/m", "property": "Bader charges", "method": {"name": "r²SCAN, with Bader's analysis of the density", "program": "our DFT code", "known_error": "In our tests on over 100 crystals, our DFT code's and VASP's mean charges of an element differed by 0.01 e in the median, and by about 0.3 e at most, in perchlorates, where our DFT code's match a calculation with all the electrons."}, "notes": ["Sites are numbered by element in the order of the structure's list, and are given only where an element's atoms differ by 0.05 e or more.", "A Bader charge is not an oxidation state: in a salt it's usually smaller, and in an alloy it also counts how the atoms share the space.", "Our own script averages the atoms' charges, and gives any maximum of the density on a bond between two like atoms of a non-metal or metalloid to those atoms.", "Electrons between the atoms, as in an electride, count as an atom's unless the density has a maximum there."], "structure": {"cell": {"a": 11.495, "b": 4.271, "c": 8.542, "beta": 98.54}, "sites": [["La", "2a", 0, 0, 0], ["La", "4i", 0.3354, 0, 0.3296], ["Zn", "4i", 0.3927, 0, 0.7222], ["Ge", "4i", 0.0629, 0, 0.3912], ["Ge", "4i", 0.2832, 0, 0.9436]], "relaxed_in": "r²SCAN", "starting_structure": "a calculated one from the Alexandria database"}, "values": {"mean_charges_e": {"La": 1.43, "Zn": -0.29, "Ge": -0.93}, "charges_of_unlike_sites_e": {"Ge1": -0.98, "Ge2": -0.88}, "mean_basin_volumes_Å3": {"La": 23.7, "Zn": 18.6, "Ge": 24.7}}, "ground_state": {"method": "r²SCAN", "program": "our DFT code", "energy_above_hull_meV_per_atom": 0, "magnetic_order": "none"}, "run_times": {"this_property": ["Our DFT code, r²SCAN single point with Bader charges (9 atoms, 480 k-points): 15 s on 16 vCPUs (AMD EPYC)."]}}